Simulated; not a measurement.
{"formula": "BaCu2O2", "space_group": "I4_1/amd", "property": "point defect", "of": {"defect": "interstitial H"}, "method": {"name": "HSE06 supercell at one k-point, with the atoms held where r²SCAN left them after a search in PBEsol, and corrected for its size", "program": "VASP 6.6.1, with our DFT code for the band gap and the permittivities, and pydefect 0.10.1 for the correction", "known_error": "Hydrogen's levels were 0.09 eV from measured ones on average in eight semiconductors."}, "notes": ["Charges from +1 to −1 were calculated, in a supercell of 50 atoms whose images lie 10.0 Å apart. There, at one mean-value k-point, away from Γ, VASP relaxed ten defect structures with PBEsol, and then, with r²SCAN, the best at each charge that the defect held. A relaxation stops, often at its first step in the second functional, once it is predicted to gain under 4 meV more in the first or 8 meV in the second, and that gain is counted. One that runs out of steps may have up to 50 meV left. The size correction (after Kumagai and Oba) uses a static permittivity of 11.0 to 16.5 by axis.", "Only its likeliest places were calculated, so a lower one may have been missed. Only the nearest neighbours are listed, so longer bonds may be left out.", "The remaining notes are on the crystal's structure and ground state.", "r²SCAN puts Cu's and Ag's filled d levels too high, so such a compound's gap is typically 0.8 to 1.5 eV too narrow, and can close."], "caution": "Some of these results are doubtful; see the notes after them.", "values": {"host_band_gap_eV": 2.58, "stable_charges": [1, 0, -1], "transition_levels": [{"charges": "+1/0", "above_valence_band_eV": 1.75, "below_conduction_band_eV": 0.83}, {"charges": "0/-1", "above_valence_band_eV": 1.75, "below_conduction_band_eV": 0.83}]}, "structure": {"origin_choice": 2, "cell": {"a": 5.729, "c": 10.033}, "sites": [["Ba", "4a", 0, 0.75, 0.125], ["Cu", "8d", 0, 0, 0.5], ["O", "8e", 0, 0.25, 0.1372]], "relaxed_in": "r²SCAN", "starting_structure": "a measured one from the Crystallography Open Database"}, "ground_state": {"method": "r²SCAN", "program": "our DFT code", "energy_above_hull_meV_per_atom": 0, "magnetic_order": "none"}, "notes_on_the_results": {"notes": ["VASP then ran HSE06 on three of the defect's structures and on the perfect cell, with the atoms held. Those are the states that were stable in r²SCAN or might become so, and the hybrid hasn't tested any other charge. The valence-band top is the perfect cell's highest level, moved by r²SCAN's step from its k-point to the true top, and the gap of 2.6 eV is HSE06's by our DFT code.", "As the Fermi level rises through the gap, the defect's charge goes from +1 to 0, then −1. (+1/0) lies 1.75 eV above the valence-band top and 0.83 eV below the conduction-band bottom. (0/−1) lies 1.75 eV above the valence-band top and 0.83 eV below the conduction-band bottom.", "Counting from the valence-band top, the study from r²SCAN's energies, in the same gap, has (+1/0) at 1.72 eV; (0/−1) at 1.94 eV.", "At a charge of +1, it has 1 O at 0.98 Å, and one Cu atom has moved 1.5 Å away from it. At a charge of 0, with one unpaired electron and 62% of the atoms' spin on two Cu, it has 2 Cu at 1.65 Å. At a charge of −1, it has 2 Cu at 1.68 Å and 1 Ba at 2.45 Å.", "The charge 0 is stable by only 0.01 eV, which is within this method's error, so it may not be stable at all. HSE06 often makes so wide a gap too narrow, by a few tenths of an eV or, in the widest, by over 2 eV, so levels may lie further from one edge or both than is given, and one just inside the true gap may be missed."]}, "run_times": {"this_property": ["Our DFT code, r²SCAN single point (10 atoms, 75 k-points): 9 s on 4 vCPUs (Intel Xeon Platinum 8259CL).", "Our DFT code, HSE06 single point (10 atoms, 75 k-points): 19 s on 16 vCPUs (AMD EPYC).", "Our DFT code, r²SCAN single point with band energies (10 atoms, 5×5×5 k-mesh, bands at 4 k-points): 8 s on 4 vCPUs (AMD EPYC).", "Our DFT code, r²SCAN DFPT Γ-point phonons, permittivity and Born charges with their ground state (10 atoms, 5×5×5 k-mesh, 5×5×5 k-mesh for the density and further k-points of its own for the field's response): 31 s on 16 vCPUs (AMD EPYC).", "pydefect, finite-size charge corrections, 12 runs: 2 to 3 s each on 4 vCPUs (AMD EPYC), summing to 28 s.", "Its runs, timed or not, include those on the perfect crystal, and the semilocal search for the defect's structures."]}}